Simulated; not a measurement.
{"formula": "SrV4O8", "space_group": "C2/m", "property": "surface energy and work function", "of": {"face": "(2 0 -1)", "terminations": ["2 O, with V at 0.62 Å beneath it as cut", "O, with O at 0.18 Å and 2 V at 0.92 Å beneath it as cut"]}, "method": {"name": "r²SCAN on a slab", "program": "dft", "known_error": "In our r²SCAN tests on four faces of Fe and Ni, work functions were 0.25 to 1.0 eV too low, and Fe's mean surface energy matched measurement; other magnets' are untested."}, "notes": ["The slab was started in the crystal's magnetic order, and no other was tried at the face.", "The surface stress is rough: in our test on one face of a metal, it went from 0.8 to 1.9 N/m with the mesh and the thickness.", "The moments are sizes, for each element's outermost atoms, however deep those lie. Each is within a sphere whose radius is about 0.4 of its atom's shortest bond, so a change in that bond at the face changes the value by that alone.", "The cut breaks 11.5 V–O (1.80 to 2.10 Å) and 2.9 Sr–O (2.56 Å) bonds per nm², for the two new faces together.", "The slab's two sides differ, so its energy and stress are their means, and any pair of numbers is in the order of the terminations.", "The slab's atoms weren't shaken in DFT, so any distortion that orders the orbitals at the face may have been missed. In our tests with a U on six faces whose ions have a choice of orbitals, shaking lowered two surface energies, by 12 and 23%.", "The slab is bare and stoichiometric. A learned potential (PET-OMat) chose its cut and starting positions, from which r²SCAN relaxed it, with its middle held. A reconstruction may have been missed, and no other thickness was tried.", "The remaining notes are on the crystal's structure and ground state.", "Without a U, r²SCAN can turn an insulating oxide or halide with moments into a metal.", "r²SCAN can give a metal moments that are too large, or that the real one lacks, and can choose the wrong order."], "caution": "Some of these results are doubtful; see the notes after them.", "values": {"mean_surface_energy_J_per_m2": 0.85, "work_function_eV": [3.94, 5.23], "mean_tensile_surface_stress_averaged_over_directions_N_per_m": 0.5, "outer_atoms_move_out_from_slab_middle_A": [{"O": -0.17}, {"O": 0.06}], "moment_within_spheres_of_topmost_atoms_μB": [{"V": 1.41}, {"V": 1.03}], "their_moment_within_spheres_in_the_crystal_μB": [{"V": 1.0}, {"V": 1.26}]}, "structure": {"cell": {"a": 9.979, "b": 5.839, "c": 7.857, "beta": 130.71}, "sites": [["Sr", "2a", 0, 0, 0], ["V", "4h", 0, 0.2345, 0.5], ["V", "4i", 0.2844, 0, 0.5375], ["O", "4i", 0.0076, 0, 0.3316], ["O", "4i", 0.5171, 0, 0.6816], ["O", "8j", 0.2414, 0.2462, 0.3273]], "relaxed_in": "r²SCAN", "starting_structure": "a calculated one from the Alexandria database", "slab": {"atoms": 39, "thickness_A": 15.0, "surface_cell": {"a": 5.84, "b": 6.63, "gamma": 116.1}}}, "ground_state": {"method": "r²SCAN", "program": "dft", "energy_above_hull_meV_per_atom": 83, "magnetic_order": "ferromagnetic", "kind_of_order_is_decided_in_this_method": false}, "notes_on_the_results": {"notes": ["In r²SCAN+U (U = 1 eV on V) the crystal has a gap of 0.48 eV. Here it's relaxed and cut without the U, which our slabs keep only for closed shells, or for magnets with a clear gap. The slab's d or f electrons may still have settled in other orbitals than the crystal's, which isn't checked directly.", "The remaining notes are on the crystal's structure and ground state.", "The magnetic order is undecided, since the lowest states are too close to rank with confidence."]}, "run_times": {"this_property": ["The learned potential PET-OMat, first guess at the structure, which DFT may not use (13 atoms): 12 s on 4 vCPUs (AMD EPYC).", "The learned potential PET-OMat, screening and relaxations of candidate slabs, 3 runs (at most 96 atoms): from 97 s (1 face) to 11 min (15 faces) on 16 vCPUs, summing to 17 min.", "r²SCAN relaxation in a fixed cell, 3 runs (spin-polarised, cell with vacuum): from 3.7 min (39 atoms, 49 k-points, 9 steps) to 6.5 min (52 atoms, 28 k-points, 14 steps) on 16 vCPUs (AMD EPYC), summing to 16 min.", "r²SCAN single point, 6 runs (spin-polarised): from 52 s (13 atoms, 1,260 k-points) to 3.2 min (52 atoms, 60 k-points, cell with vacuum) on 16 vCPUs (AMD EPYC), summing to 14 min.", "r²SCAN single point with band energies (52 atoms, 60 k-points, bands at 22 k-points, spin-polarised, cell with vacuum): 5.2 min on 16 vCPUs (AMD EPYC).", "Together these used 14 vCPU-hours.", "These runs were for 3 cuts of its faces together."]}}